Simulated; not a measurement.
{"material": "amorphous C₅₈H₂₈Si₁₄ at 1.901 g/cm³", "nominal_atomic_percent": {"C": 58.0, "H": 28.0, "Si": 14.0}, "how_its_cells_were_made": "Learned potentials (NEPs) cooled 6 melts of about 122 atoms (starting temperature 3900 to 4000 K) at 8.5 to 35 K/ps, at the stated density. Of several coolings of each, the amorphous one of lowest energy was annealed by the learned potential PET-MAD. The amorphous ones were 6 from NEP89. VASP, in r²SCAN+rVV10 without spin, then relaxed each glass's atoms at 0 K. Springs hindered gas molecules from forming while it was hot. The density is an input. So fast a quench leaves far more dangling bonds than a real film has, and the composition may really crystallise or unmix.", "remarks": ["Some of these results are doubtful; see the notes after them."], "cells": 6, "density": {"method": "It's an input.", "g_per_cm3": 1.9}, "pressure": {"method": "The static pressure at that density, in r²SCAN+rVV10 by our DFT code.", "known_error": "It was within 1.5 GPa of VASP's in 19 films. It depends on the quench, and isn't a prediction of a deposited film's stress.", "gpa": -0.4}, "thermal_conductivity": {"method": "Calculated by the harmonic theory of Allen and Feldman, in r²SCAN+rVV10 without spin, by our plane-wave PAW DFT code. That relaxed each cell's atoms again at its volume, to 0.003 eV/Å, and found its force constants by perturbation theory, at 500 eV and the k-point (¼, ¼, ¼). They were interpolated to 4×4×4 wavevectors. The long-ranged forces of the Born charges are left out in every cell, and the levels there are smeared by 0.05 eV. A mode's diffusivity sums its couplings to the others by the heat flux, and we gave that sum's delta function a Gaussian's standard deviation of 2.1 to 2.2 meV, which is four spacings of the lower half of the modes. The modes have Bose–Einstein statistics, and the structure is frozen at every temperature. Anharmonicity, the long free paths of sound waves, any electrons' heat and a film's interfaces are left out.", "known_error": "It failed its check, and can read far too low. For 17 films of silicon nitride, silicon and carbon at room temperature, it gave a median 0.7 of the measured value, and 0.4 to 1.0 for eight in ten. It told them apart no better than one constant does. Hydrogenated silicon came out at a third of the measured value, and a bulk diamond-like carbon at under a tenth. Three carbon films read 0.8 to 1.5 at room temperature, and 0.4 to 0.9 at 100 K.", "numerical_tests": "In tests on ten networks' cells, more k-points moved the value at 300 K by 1% or less, and the Born charges' forces by up to 3%. Twice the atoms raised silicon's by 11%. VASP's force constants, with our own sum, agreed within about 1% in one cell.", "cautions": ["Some of these results are doubtful; see the notes after them."], "at_300_k_w_per_m_k": 0.914, "its_standard_error_over_the_cells": 0.03, "by_cell_at_300_k_w_per_m_k": {"1": 0.889, "2": 0.913, "3": 1.07, "4": 0.874, "5": 0.839, "6": 0.899}, "thermal_diffusivity_at_300_k_mm2_per_s": 0.539, "by_temperature_w_per_m_k": {"100 K": 0.372, "150 K": 0.563, "200 K": 0.712, "250 K": 0.826, "300 K": 0.914, "400 K": 1.03, "500 K": 1.11, "600 K": 1.16}, "notes_on_the_results": {"cautions": ["In cell 4, some interpolated modes away from Γ are imaginary, and are left out.", "In cell 4, halving or doubling the Gaussian changes the value at 300 K by 21%.", "In cells 4 and 5, halving or doubling the Gaussian changes the value at 100 K by 10 to 47%.", "Cell 5: Its response to a field was very uneven, or off by over 10% by the program's estimate, so it was run again without the field."]}}, "minimum_thermal_conductivity": {"method": "Cahill and Pohl's formula, for comparison, with the speeds of sound from Voigt's averages of VASP's r²SCAN+rVV10 elastic constants. For those a learned potential proposed how the ions follow a strain.", "known_error": "For 17 films, the value at 300 K was a median 0.75 of the measured one, and 0.55 to 1.5 for eight in ten. It told them apart no better than one constant does.", "longitudinal_and_transverse_speeds_km_per_s": [8.87, 5.12], "at_300_k_w_per_m_k": 1.6, "at_high_temperature_w_per_m_k": 2.3}, "thermodynamics": {"method": "Our harmonic sums over the same r²SCAN+rVV10 modes of our DFT code, at constant volume.", "known_error": "They weren't checked against measurements. They leave out anharmonicity, expansion, the glass transition and the configurational entropy.", "heat_capacity_j_per_g_k": {"100 K": 0.231, "150 K": 0.406, "200 K": 0.578, "250 K": 0.741, "300 K": 0.892, "400 K": 1.15, "500 K": 1.35, "600 K": 1.5}, "vibrational_entropy_at_300_k_j_per_k_and_mole_of_atoms": 7.69, "zero_point_energy_mev_per_atom": 182.0}, "vibrations": {"method": "Our sums over the same harmonic r²SCAN+rVV10 modes and Allen–Feldman diffusivities of our DFT code, with the cells pooled. A participation ratio is 1 where all atoms share a mode's energy equally.", "known_error": "They weren't checked against measurements. In four cells of various glasses, VASP's wavenumbers agreed within about 5 cm⁻¹ (root mean square). So small a cell describes the lowest band poorly, and overstates a localised mode's participation ratio.", "columns": ["per cent of the modes", "their mean diffusivity in mm²/s", "per cent of the conductivity at 300 K", "their mean participation ratio at Γ"], "by_wavenumber_per_cm": {"0 to 200": [7.8, 0.962, 33.7, 0.29], "200 to 400": [14.6, 0.655, 37.5, 0.31], "400 to 600": [13.7, 0.431, 17.7, 0.32], "600 to 800": [13.9, 0.284, 7.9, 0.28], "800 to 1000": [11.7, 0.154, 2.2, 0.17], "1000 to 1200": [10.1, 0.1, 0.7, 0.13], "1200 to 1400": [10.3, 0.076, 0.3, 0.11], "1400 to 1600": [7.5, 0.045, 0.1, 0.08], "1600 to 1800": [1.0, 0.012, 0.0, 0.04], "2000 to 2200": [0.4, 0.0, 0.0, 0.01], "2200 to 2400": [0.3, 0.002, 0.0, 0.01], "2800 to 3000": [2.1, 0.001, 0.0, 0.01], "3000 to 3200": [6.0, 0.002, 0.0, 0.01], "3200 to 3400": [0.5, 0.0, 0.0, 0.01]}}, "notes_on_the_results": {"remarks": ["The cells together hold free molecules, which a real film might lose: 1 CH4."]}, "run_times": ["r²SCAN+rVV10 relaxation, perturbation theory and Allen–Feldman sums in our DFT code, 6 runs (121 to 122 atoms): 506 to 595 s each on 16 vCPUs (AMD EPYC).", "r²SCAN+rVV10 relaxation, perturbation theory with a field and Allen–Feldman sums in our DFT code (122 atoms): 776 s on 16 vCPUs (AMD EPYC)."]}